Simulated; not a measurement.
{"formula": "MgBeSn2P4", "space_group": "I-4", "property": "surface energy and band edges", "of": {"face": "(1 0 1)", "terminations": ["Mg, with P at 0.70 Å beneath it as cut", "P, with Sn at 0.80 Å, P at 1.60 Å and Sn at 2.06 Å beneath it as cut"]}, "method": {"name": "r²SCAN on a slab", "program": "dft"}, "notes": ["The cut breaks 5.6 Mg–P (2.51 Å), 2.8 Be–P (2.22 Å) and 2.8 Sn–P (2.54 Å) bonds per nm², for the two new faces together.", "The slab's two sides differ, so its energy and stress are their means, and any pair of numbers is in the order of the terminations.", "The slab is bare and stoichiometric. A learned potential (PET-OMat) chose its cut.", "The values leave out spin–orbit coupling.", "The remaining notes are on the crystal's structure and ground state.", "The gap in r²SCAN is typically 20 to 30% too narrow, by our tests."], "caution": "Some of these results are doubtful; see the notes after them.", "structure": {"cell": {"a": 5.613, "c": 11.34}, "sites": [["Mg", "2a", 0, 0, 0], ["Be", "2c", 0, 0.5, 0.25], ["Sn", "2b", 0, 0, 0.5], ["Sn", "2d", 0, 0.5, 0.75], ["P", "8g", 0.2251, 0.2739, 0.1346]], "relaxed_in": "r²SCAN", "starting_structure": "a calculated one from the Open Quantum Materials Database", "slab": {"atoms": 32, "thickness_A": 20.1, "surface_cell": {"a": 5.61, "b": 6.92, "gamma": 113.9}}}, "values": {"mean_surface_energy_J_per_m2": null, "ionisation_energy_eV": null, "electron_affinity_eV": null}, "ground_state": {"method": "r²SCAN", "program": "dft", "energy_above_hull_meV_per_atom": 30, "magnetic_order": "none"}, "notes_on_the_results": {"notes": ["As cut, the slab has an electric field inside, from a polar cut or from charge that passes between its sides, and it wasn't relaxed. Another termination of this face needn't have one. Such a field tilts a slab's levels, and makes its energy depend on its thickness. So its figures are unreliable, and none is given as a value."], "on_the_method": {"known_error": "None applies, since it gives no value."}}, "run_times": {"this_property": ["The learned potential PET-OMat, first guess at the structure, which DFT may not use (8 atoms): 7 s on 4 vCPUs (Intel Xeon).", "The learned potential PET-OMat, screening and relaxations of candidate slabs, 5 runs (at most 128 atoms): from 52 s (1 face) to 5.1 min (14 faces) on 16 vCPUs, summing to 9.7 min.", "r²SCAN single point, 23 runs: from 15 s (40 atoms, 9 k-points, cell with vacuum) to 3.1 min (64 atoms, 48 k-points, cell with vacuum) on 16 vCPUs (Intel Xeon), summing to 28 min.", "r²SCAN single point, 4 runs: from 13 s (8 atoms, 72 k-points) to 25 s (16 atoms, 40 k-points) on 4 vCPUs (Intel Xeon), summing to 76 s.", "r²SCAN single point, 4 runs: from 10 s (8 atoms, 63 k-points) to 71 s (8 atoms, 1,040 k-points) on 4 vCPUs, summing to 2.4 min.", "r²SCAN relaxation in a fixed cell (24 atoms, 9 k-points, cell with vacuum, 6 steps): 82 s on 4 vCPUs (Intel Xeon Platinum 8488C).", "r²SCAN relaxation in a fixed cell, 7 runs (cell with vacuum): from 39 s (40 atoms, 9 k-points, 7 steps) to 3.4 min (48 atoms, 24 k-points, 7 steps) on 16 vCPUs, summing to 13 min.", "r²SCAN single point with band energies (40 atoms, 9 k-points, bands at 20 k-points, cell with vacuum): 27 s on 16 vCPUs (Intel Xeon).", "r²SCAN single point with band energies, 2 runs (8 atoms, bands at 1 k-point): 9 s (75 k-points) and 9 s (4×4×4 k-mesh) on 4 vCPUs (Intel Xeon).", "HSE06 single point with band energies (8 atoms, 75 k-points, bands at 3 k-points): 16 s on 16 vCPUs (AMD EPYC).", "HSE06 single point, 3 runs (cell with vacuum): from 23 s (24 atoms, 4 k-points) to 2.8 min (48 atoms, 6 k-points) on 16 vCPUs (Intel Xeon), summing to 4.4 min.", "Together these used 15 vCPU-hours.", "These runs were for 7 cuts of its faces together."]}}